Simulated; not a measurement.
{"title": "Ga in place of In, by its depth in H-covered InP(001)-2×2", "sort": "surface segregation", "process": "epitaxy on InP from the vapour, or its doping, pretreatment or contamination", "equation": "Ga (deep) + In (shallow) → Ga (shallow) + In (deep)", "surface": "H-covered InP(001)-2×2: rows of P dimers. One atom of each dimer bears H.", "series": [{"series": "surface segregation, as the dopant changes (its sublattice: cation sites; crystal: InP; face: (001)-2×2; cover: H)", "what_changes": "the dopant", "here": "Ga"}], "method": {"slab": "The slab has 15 atomic layers, and was built at the bulk's r²SCAN+rVV10 lattice constants. Its lowest two layers are held, as is the underside's ending of H on three dangling bonds in four. The top's reconstruction and cover were chosen, and weren't tested against others. The dopant was relaxed from the lattice's sites. No other form, such as an interstitial, was searched for. For this record DFT relaxed all but the 28 held atoms of the slab's 136 (GaIn₅₅P₆₄H₁₆), in a periodic cell of 11.77 by 11.77 Å at 90° (1.39 nm²) that is 35 Å high.", "dft": "Plane-wave PAW DFT in our DFT code, with a cutoff of 510 eV (around which the plane waves fade out), a 2×2 mesh of k-points shifted from Γ by 0.5 and 0.5 of a step, Gaussian smearing of 0.02 eV and a dipole correction. Structures were converged on r²SCAN+rVV10's own forces, to 0.03 eV/Å unless a doubt says otherwise, by our optimiser, in which a learned potential only chooses the next point. Each energy is then a single point with a search for lower electronic states, magnetic ones included. The values in HSE06-D3(BJ), rev-vdW-DF2, RPBE and ωB97M-V are such single points on r²SCAN+rVV10's structures, and not those methods' own minima or saddles. RPBE has no dispersion term, so can put a state that dispersion binds, as it does a large adsorbed molecule, far too high.", "search": "Each slab was relaxed by DFT from the built lattice, with no search for rebuilt forms, so a lower form may exist."}, "known_errors": ["This sort of step missed our check against measurements. Against 6 measured segregation enthalpies on Si(001) and Ge(001), r²SCAN+rVV10 was off by 0.29 eV on average (53% of their mean size), and too low in 4. On the same structures the error was 0.30 eV (53%) in HSE06-D3(BJ), 0.26 eV (47%) in rev-vdW-DF2, 0.28 eV (51%) in RPBE. Of 9 differences over 0.3 eV between those cases, r²SCAN+rVV10 had the right sign in 8, and was off by 0.39 eV (72%) on average. The references are all one laboratory's, from growth that may not have reached equilibrium, and no compound was checked.", "On our structures, mostly of non-metals, VASP's single points repeated 133 of r²SCAN+rVV10's barriers to 0.008 eV on average (1% of their mean size), and 159 reaction energies to 0.012 eV (1%). A finer k-mesh moved such values by under 0.01 eV on average (under 1%), and by 0.17 eV at most.", "Segregation energies can depend more on the k-mesh than that average, where the dopant gives a carrier. A dopant can also give its carrier to the surface's own states, and its energy then needn't have levelled off by the deep reference's layer.", "Energies are electronic ones, extrapolated to no smearing, with no zero-point, thermal or entropy terms and no spin–orbit coupling. They hold for this slab and coverage, and the slab's size wasn't varied for this case."], "values": [{"quantity": "segregation energy to the second atomic layer", "definition": "The neutral slab's energy with the Ga atom there, less that with it in the tenth atomic layer, so it's negative where the shallower site is favoured. There is one Ga atom to 139 Å² of the face, so neither state is the dilute bulk's. Where a layer has several such sites, the lowest counts.", "eV": {"r²SCAN+rVV10": 0.04, "HSE06-D3(BJ)": 0.06, "rev-vdW-DF2": 0.04, "RPBE": 0.01, "ωB97M-V": 0.06}, "agreement": "The slab's 4 methods with dispersion agree on the sign, and span 0.02 eV."}, {"quantity": "segregation energy to the fourth atomic layer", "definition": "As for the value before, at this site.", "eV": {"r²SCAN+rVV10": -0.2, "HSE06-D3(BJ)": -0.2, "rev-vdW-DF2": -0.18, "RPBE": -0.19, "ωB97M-V": -0.2}, "agreement": "The slab's 4 methods with dispersion agree on the sign, and span 0.02 eV, or 10% of r²SCAN+rVV10's value. RPBE, without dispersion, has the same sign as r²SCAN+rVV10."}, {"quantity": "segregation energy to the sixth atomic layer", "definition": "As for the value before, at this site.", "eV": {"r²SCAN+rVV10": 0.0, "HSE06-D3(BJ)": 0.0, "rev-vdW-DF2": 0.0, "RPBE": 0.0, "ωB97M-V": 0.0}, "agreement": "The slab's 4 methods with dispersion span 0.00 eV."}, {"quantity": "segregation energy to the eighth atomic layer", "definition": "As for the value before, at this site.", "eV": {"r²SCAN+rVV10": -0.06, "HSE06-D3(BJ)": -0.06, "rev-vdW-DF2": -0.05, "RPBE": -0.04, "ωB97M-V": -0.06}, "agreement": "The slab's 4 methods with dispersion agree on the sign, and span 0.01 eV. RPBE, without dispersion, has the same sign as r²SCAN+rVV10."}], "states": {"about": "All of these are r²SCAN+rVV10's, unless a key names another method. An atom's number is its place in the cell, and a bonded neighbour is any atom within about 1.3 times the sum of the covalent radii, which at a saddle can be a mere contact. Bader's charges are left out where their basins were doubtful, and on a slab with covalent bonds between like atoms, where their signs can mislead. Löwdin's are on another scale, and are too positive by the electrons that their orbitals miss, as their mean shows. A slab's gap and edges are those of the whole thin slab at its k-points, surface states and underside included, so they aren't the material's own. Those points omit Γ, so they can overstate even the slab's gap, and serve only to compare states. The dipole is the whole cell's, and is positive where its positive end is on top.", "each": [{"state": "Ga in the second atomic layer", "formula": "GaIn₅₅P₆₄H₁₆", "forms_relaxed_by_dft": 1, "bonded_neighbours_Å": {"Ga12": "P19 2.35, P1 2.39, P18 2.46, P4 2.47"}, "loewdin_charges_e": {"Ga12": 0.12, "mean of all atoms": 0.03}, "gap_eV": {"r²SCAN+rVV10": 1.58, "HSE06-D3(BJ)": 2.0}, "band_edges_from_the_vacuum_eV": {"r²SCAN+rVV10": {"highest_filled": -5.15, "lowest_empty": -3.57}, "HSE06-D3(BJ)": {"highest_filled": -5.39, "lowest_empty": -3.4}}, "dipole_e_Å": -0.2, "positions_Å": "P1 4.00 2.20 27.39; P4 6.63 5.07 27.07; Ga12 5.64 3.13 25.92; P18 7.31 1.62 24.91; P19 4.51 4.41 24.30"}, {"state": "Ga in the fourth atomic layer", "formula": "GaIn₅₅P₆₄H₁₆", "forms_relaxed_by_dft": 2, "bonded_neighbours_Å": {"Ga30": "P19 2.35, P22 2.35, P36 2.37, P37 2.38"}, "loewdin_charges_e": {"Ga30": 0.14, "mean of all atoms": 0.03}, "gap_eV": {"r²SCAN+rVV10": 1.54, "HSE06-D3(BJ)": 1.96}, "band_edges_from_the_vacuum_eV": {"r²SCAN+rVV10": {"highest_filled": -5.08, "lowest_empty": -3.54}, "HSE06-D3(BJ)": {"highest_filled": -5.32, "lowest_empty": -3.36}}, "dipole_e_Å": -0.19, "positions_Å": "P19 4.55 4.55 24.21; P22 7.32 7.32 24.21; Ga30 5.94 5.92 22.91; P36 7.38 4.49 21.69; P37 4.49 7.38 21.71"}, {"state": "Ga in the sixth atomic layer", "formula": "GaIn₅₅P₆₄H₁₆", "forms_relaxed_by_dft": 1, "bonded_neighbours_Å": {"Ga44": "P50 2.38, P36 2.39, P33 2.39, P51 2.41"}, "loewdin_charges_e": {"Ga44": 0.15, "mean of all atoms": 0.03}, "gap_eV": {"r²SCAN+rVV10": 1.51, "HSE06-D3(BJ)": 1.93}, "band_edges_from_the_vacuum_eV": {"r²SCAN+rVV10": {"highest_filled": -5.08, "lowest_empty": -3.57}, "HSE06-D3(BJ)": {"highest_filled": -5.32, "lowest_empty": -3.39}}, "dipole_e_Å": -0.2, "positions_Å": "P33 4.62 1.53 21.53; P36 7.39 4.30 21.51; Ga44 5.97 2.94 20.14; P50 7.31 1.60 18.70; P51 4.55 4.38 18.83"}, {"state": "Ga in the eighth atomic layer", "formula": "GaIn₅₅P₆₄H₁₆", "forms_relaxed_by_dft": 2, "bonded_neighbours_Å": {"Ga60": "P52 2.38, P50 2.38, P68 2.39, P66 2.39"}, "loewdin_charges_e": {"Ga60": 0.14, "mean of all atoms": 0.03}, "gap_eV": {"r²SCAN+rVV10": 1.52, "HSE06-D3(BJ)": 1.94}, "band_edges_from_the_vacuum_eV": {"r²SCAN+rVV10": {"highest_filled": -5.08, "lowest_empty": -3.56}, "HSE06-D3(BJ)": {"highest_filled": -5.32, "lowest_empty": -3.38}}, "dipole_e_Å": -0.2, "positions_Å": "P50 7.49 1.60 18.51; P52 10.26 4.37 18.52; Ga60 8.88 2.99 17.16; P66 10.27 1.59 15.82; P68 7.48 4.39 15.82"}, {"state": "Ga in the tenth atomic layer", "formula": "GaIn₅₅P₆₄H₁₆", "forms_relaxed_by_dft": 1, "bonded_neighbours_Å": {"Ga76": "P83 2.39, P68 2.39, P65 2.39, P82 2.40"}, "loewdin_charges_e": {"Ga76": 0.15, "mean of all atoms": 0.03}, "gap_eV": {"r²SCAN+rVV10": 1.5, "HSE06-D3(BJ)": 1.92}, "band_edges_from_the_vacuum_eV": {"r²SCAN+rVV10": {"highest_filled": -5.08, "lowest_empty": -3.57}, "HSE06-D3(BJ)": {"highest_filled": -5.32, "lowest_empty": -3.4}}, "dipole_e_Å": -0.2, "positions_Å": "P65 4.53 1.63 15.64; P68 7.30 4.39 15.63; Ga76 5.93 2.99 14.26; P82 7.31 1.60 12.88; P83 4.56 4.39 12.88"}]}, "run_times": ["r²SCAN+rVV10 relaxation in our DFT code, with the learned potential PET-MAD choosing the steps, 7 runs (136 atoms): 115 to 1,361 s each on 16 vCPUs (AMD EPYC, Intel Xeon).", "r²SCAN+rVV10 single point in our DFT code, with a search for lower electronic states, 7 runs (136 atoms): 311 to 1,089 s each on 16 vCPUs (AMD EPYC, Intel Xeon).", "rev-vdW-DF2 single point in our DFT code, with a search for lower electronic states, 5 runs (136 atoms): 134 to 396 s each on 16 vCPUs (AMD EPYC, AMD EPYC 9755, Intel Xeon).", "RPBE single point in our DFT code, with a search for lower electronic states, 5 runs (136 atoms): 126 to 373 s each on 16 vCPUs (AMD EPYC, AMD EPYC 9755, Intel Xeon).", "HSE06-D3(BJ) single point in our DFT code, with a search for lower electronic states, 5 runs (136 atoms): 792 to 1,630 s each on 32 vCPUs (AMD EPYC, AMD EPYC 9755, Intel Xeon).", "ωB97M-V single point in our DFT code, with a search for lower electronic states, 5 runs (136 atoms): 4,330 to 7,098 s each on 32 vCPUs (AMD EPYC, AMD EPYC 9755, Intel Xeon)."]}